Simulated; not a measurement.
{"fragment": "PH", "formula": "PH", "face": "MnP-type RhSi(011)", "about": "Part of a network of reactions for the thermal atomic layer deposition of RhSi on itself. The slab was cut from the crystal at rev-vdW-DF2's lattice (a = 5.570, b = 3.107, c = 6.393 Å), and is 7.0 Å thick, with its lowest 50% of atoms held and Si outermost. In rev-vdW-DF2 it had the lowest surface energy of 38 endings of 9 low-index faces that aren't polar, each in its smallest cell, at chemical potentials midway between those of the film's equilibria with its two neighbouring solids. In rev-vdW-DF2's tests of this slab with Cl, CO and an adatom, a finer k-mesh than the energies' moved an energy of adsorption by up to 0.02 eV (1.2%), and more held layers by 0.05 eV (3.8%), where the percentages are of those energies' mean size. The film is taken to be this form of the crystal, though it may grow in another, or be amorphous.", "method": "Plane-wave PAW DFT. rev-vdW-DF2 made the structures and vibrations, from starts that learned potentials proposed, and r²SCAN+rVV10, optB88-vdW and RPBE are single points on those structures. optB88-vdW is close kin to rev-vdW-DF2, so their agreement shows little, and RPBE has no dispersion, so it binds large fragments too weakly. A star marks what is adsorbed. Each fragment is alone in its cell on a clean face, where a film that grows is crowded and rough. Energies are electronic, with no zero-point energy unless they say so. The slab is Rh48Si48, with its lowest 48 atoms held, in a cell of 1.58 nm² by 22.5 Å, with a dipole correction. Its k-mesh is 2×2 shifted for structures and 2×2 shifted for energies, which are extrapolated from a Gaussian smearing of 0.2 eV. Each energy had a search for lower electronic states. rev-vdW-DF2's also tested for a magnet, and the other methods have spin only where it found one. Free molecules and solids were relaxed in rev-vdW-DF2 too, in cells and meshes of their own, and each method has one cutoff for them and the slab. Atoms count as bonded within 1.22 times the sum of their covalent radii plus 0.1 Å, and hollows of different stacking aren't told apart. Wavenumbers are with the slab held still, so by the reduced mass the stretch of a bond to one of its atoms is too low, by up to about half where that atom is much the lighter.", "search": "The learned potential PET-MAD relaxed 32 starts, which were made by docking it at random sites. It then tried 16 changes to the lowest. Another learned potential relaxed 48 more starts. DFT relaxed 5 of the proposed structures.", "known_errors": ["Against 9 binding energies of H, O and small molecules on Ru, Rh and Ir, derived from measurements, the mean absolute error was 0.33 eV (29% of the mean size) in rev-vdW-DF2, 0.49 (43%) in r²SCAN+rVV10, 0.33 (29%) in optB88-vdW and 0.29 (25%) in RPBE. In rev-vdW-DF2, all of them were too strong. RPBE's error is mostly that of NH₃ and two alkanes, which it binds too weakly or not at all. In rev-vdW-DF2, 7 differences between them of over 0.2 eV (0.61 on average) were 25% off, and 100% had the right sign. So rev-vdW-DF2 missed our pass mark (0.2 eV and 25%, with differences under 50% off and 85% right in sign). Trends between faces are barely tested. No measured case had a halogen, a precursor or a large ligand, or was on Mo or a compound.", "A random 75 early fragments were searched again, about three times as hard and from another seed. In rev-vdW-DF2 that found a state over 0.1 eV lower (3% of a mean formation energy) in 6 of them, by at most 0.8 eV. The larger ones among them had had about 50 to 65 starts on PET-MAD, where later ones have 112."], "formation_energy_eV": {"reaction": "PH3(g) → PH* + H2(g)", "rev-vdW-DF2": -1.01, "r²SCAN+rVV10": -1.01, "optB88-vdW": -0.97, "RPBE": -0.57, "range": "0.44 eV, 49% of their mean size (0.04 eV without RPBE)", "signs": "agree"}, "in_rev-vdW-DF2": {"bonded": "P to 2 Rh and 1 Si", "bonds_to_the_slab_Å": {"P1–Si(s)": [2.34], "P1–Rh(s)": [2.44, 2.45]}, "own_bonds_Å": {"P1–H2": 1.44}, "bader_charge_e": -0.33, "bader_charges_e": {"P1": 0.1, "H2": -0.43}, "work_function_eV": {"clean": 4.84, "with_it": 4.82}, "d_band_centre_of_the_bonded_atoms_when_clean_eV": -2.06, "largest_move_of_a_slab_atom_Å": 0.24, "wavenumbers_cm-1": "162 213 269 550 623 2219", "poses_and_their_eV_above_it_on_the_structures_mesh": [["P to 2 Rh and 1 Si", 0.0], ["P to 2 Rh and 1 Si; H to 1 Rh", 0.34], ["P to 2 Rh and 1 Si", 0.37], ["P to 1 Rh and 2 Si", 0.39], ["P to 1 Rh and 1 Si", 0.47]], "structure_Å": "P1 0.00 0.00 1.24; H2 0.17 1.12 2.13; Rh(s) -0.22 1.23 -0.87; Rh(s) 1.75 -0.68 -0.33; Si(s) -2.11 0.01 0.22"}, "run_times": ["a search for a fragment's poses with the learned potential PET-MAD (98 atoms): 104 s on 16 vCPUs (AMD EPYC).", "relaxations with a learned potential, and not DFT (98 atoms): 4 s on one shared H100.", "rev-vdW-DF2 relaxation of a slab, 6 runs (96 to 98 atoms): 34 to 248 s each on 16 vCPUs (AMD EPYC, Intel Xeon).", "rev-vdW-DF2 single point on a slab, with a search for lower electronic states, 3 runs (96 to 98 atoms): 20 to 224 s each on 16 vCPUs (AMD EPYC).", "r²SCAN+rVV10 single point on a slab, with a search for lower electronic states, 2 runs (96 to 98 atoms): 98 to 109 s each on 16 vCPUs (AMD EPYC).", "optB88-vdW single point on a slab, with a search for lower electronic states, 2 runs (96 to 98 atoms): 34 to 40 s each on 16 vCPUs (AMD EPYC).", "RPBE single point on a slab, with a search for lower electronic states, 2 runs (96 to 98 atoms): 19 to 24 s each on 16 vCPUs (AMD EPYC).", "rev-vdW-DF2 force constants of an adsorbate by finite differences in the DFT code (98 atoms): 362 s on 16 vCPUs (Intel Xeon)."]}